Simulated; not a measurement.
{"formula": "Mn2ZrF8", "space_group": "I-4", "property": "magnetocrystalline anisotropy and orbital moments", "method": {"name": "r²SCAN with spin–orbit coupling, in the projected form, by second variation, without the spins' canting", "program": "dft", "known_error": "On insulators with first-row d³ or high-spin d⁵ ions in our tests, it missed the measured anisotropy by up to 0.35 meV per magnetic atom. On eight of those in the DFT code, second variation missed by up to 0.13 meV, which was half of that crystal's measured value, and gave the wrong sign for one with a tiny anisotropy. r²SCAN has no unique form for spins that can tilt. On 60 random magnets with small cells, in the DFT code but with older PAW data and coarser k-meshes, the spin–orbit part in its multicollinear form, which we trust less, differed from the projected form's by a median of 21%, and had the other sign for 6."}, "notes": ["Spin–orbit coupling is added to the collinear state by second variation. In r²SCAN the spin moments within atomic spheres are Mn ±4.20 μB. This calculation leaves out the U, so its moments and gap differ from the ground state's. Without spin–orbit coupling, and on a rough k-mesh, the gap is about 3.8 eV.", "The anisotropy is for 0 K, and includes the dipolar energy.", "The remaining notes are on the crystal's structure and ground state.", "In our tests on five chlorides and bromides, the gap in r²SCAN with a U was up to 1.5 eV too narrow. We have tested no fluoride, whose gap may be several eV too narrow.", "r²SCAN+U can choose the wrong magnetic order, or give one to a crystal that really has none."], "caution": "Some of these results are doubtful; see the notes after them.", "values": {"anisotropy_constant_MJ_per_m3": 0.038, "anisotropy_energy_meV_per_magnetic_atom": 0.016, "easy_axis": "c", "direction_is_clear_of_the_known_error": false}, "structure": {"cell": {"a": 4.996, "c": 10.87}, "sites": [["Mn", "4e", 0, 0, 0.3229], ["Zr", "2a", 0, 0, 0], ["F", "8g", 0.182, 0.189, 0.1682], ["F", "8g", 0.2241, 0.7627, 0.5612]], "relaxed_in": "r²SCAN+U (U = 1.7 eV on Mn)", "starting_structure": "a calculated one from the Open Quantum Materials Database"}, "ground_state": {"method": "r²SCAN+U", "program": "dft", "energy_above_hull_meV_per_atom": 0, "magnetic_order": "antiferromagnetic"}, "notes_on_the_results": {"notes": ["In the calculated order, spins are parallel out to 3.85 Å, and opposed in all of the Mn–Mn pairs at 3.87 Å and in none at 5.00 Å. The real crystal's pattern can be another.", "The easy axis comes out as c. Spins at right angles to it, along a, cost 0.0160 meV per magnetic atom more, so K = 0.0377 MJ/m³. K is less than semilocal functionals usually miss by in an insulator, so which direction is easier isn't settled.", "In meV per magnetic atom, the energy along a less that along c is made of +0.0025 from spin–orbit coupling in second variation and +0.0135 from the dipolar fields between the atoms (without a sample's shape). Half the change in each element's spin–orbit energy is Mn +0.0010, Zr +0.0021, F −0.0004. That splits what two elements cause together equally between them, and would add up to the first part if second order were exact.", "Orbital moments projected on orthogonalised (Löwdin) atomic orbitals are all under 0.002 μB.", "The dipolar part is summed over the spin density of the run without spin–orbit coupling. It leaves out each atom's field on itself, taking an atom to be all the points that lie nearest to it. With touching spheres as the atoms, it would be +0.0105 meV per magnetic atom, in place of +0.0135.", "In its projected form, r²SCAN sees the spin density only along the direction that is being tested, so a tilt of the spins away from that direction has no exchange field. Symmetry lets the spins cant when they lie along some of these directions. The projected form leaves out the energy of that canting, which can exceed the whole anisotropy, and reverse its sign. Second variation in the multicollinear form, which includes canting but can also give an ion a false anisotropy, above all one of spin ½, would make the whole energy along a less that along c +0.0183 meV per magnetic atom, in place of +0.0160.", "The finest k-mesh has 600 points, with a smearing of 0.05 eV. The directions are compared by their free energies at that smearing. The PAW data and the cutoff, of 627 eV, are the defaults of the DFT code.", "The remaining notes are on the crystal's structure and ground state.", "The crystal's structure is within 0.1 Å of space group I-42m."]}, "run_times": {"this_property": ["r²SCAN single point (22 atoms, 75 k-points, spin-polarised): 29 s on 4 vCPUs (Intel Xeon).", "NumPy and SciPy, dipolar sum over the spin density: 15 s on 4 vCPUs (Intel Xeon).", "r²SCAN single point with force-theorem magnetic anisotropy, continued from the converged state, 2 runs (22 atoms, 75 k-points, 600-point k-mesh for the non-self-consistent bands, spin-polarised): 6.2 to 6.5 min each on 4 vCPUs (Intel Xeon).", "Together these used 54 vCPU-minutes."]}}